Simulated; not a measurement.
{"reaction": "PtCl2(PMe3)2 → PtCl2(PMe3) + PMe3", "what": "Loss of PMe3 from dichlorobis(trimethylphosphine)platinum as a neutral molecule, in the gas", "ligands": {"PMe3": "trimethylphosphine"}, "about": "Each species is calculated as one uncharged molecule in vacuum, in its lowest form found, whatever its form in a real solid, liquid or vapour. Molecules are chosen to fill series, and some have never been made.", "series": ["Loss of PMe3 from MCl2(PMe3)2 as a neutral molecule, in the gas"], "method": {"program": "The DFT code, in Gaussian basis sets, with all electrons and scalar relativity (X2C).", "structures": "Shapes, conformers and spins were searched with the learned potential OrbMol-v2. The lowest few of each spin were then relaxed in PBE0-D3(BJ), which also gave the harmonic vibrations. That used x2c-TZVPPall on C and H, and the energies' basis on other atoms.", "energies": "Single points on those structures, each with a search for lower electronic states, in x2c-TZVPPall (quadruple zeta from K on) with added diffuse functions, and with no counterpoise correction. Open shells are unrestricted, and so is a singlet where that lowers it. Each species has the spin that is lowest in ωB97M-V, which is the main method. ωB97M(2) is a double hybrid. Its second-order term can fail badly for a partly filled d shell, above all in the first row.", "CCSD(T)": "On restricted Hartree–Fock orbitals, in x2c-TZVPPall, plus MP2's change on going to x2c-QZVPPall with added diffuse functions. Hf to Hg instead have cc-pwCVTZ-PP and cc-pwCVQZ-PP, with core potentials. The valence is correlated, with any shells just under it, and the rest is frozen. It isn't extrapolated to a complete basis.", "thermal_terms": "An ideal gas at 1 bar, of rigid rotors with PBE0-D3(BJ)'s unscaled harmonic vibrations. The entropy of modes under about 100 cm⁻¹ is damped by Grimme's formula. Only one conformer counts, so entropies and free energies of floppy molecules are rough. All the methods share these terms, and the spin–orbit shift.", "charges_and_bond_orders": "Intrinsic charges and spin populations come from the DFT code's own form of intrinsic atomic orbitals, and bond orders are Wiberg–Mayer indices in similar orbitals.", "spin_orbit_coupling": "Its shift is that of self-consistent two-component PBE0, in a triple-zeta basis with spin–orbit core potentials on heavy atoms. A light degenerate radical has its first-order lowering instead, and a free F, Cl or Br atom has its hydride's shift plus that lowering (an atom's from the DFT code's built-in PBE atom)."}, "check_against_measurements": "This reaction counts as unchecked, as the check had too few cases like it. On 25 measured binding enthalpies of neutral ligands (mostly CO on transition metals, and amines and ethers on group 13), ωB97M-V is off by a mean of 13 kJ/mol (12%), and misses the marks that were set beforehand.", "check_of_the_search": "Of 139 random reactions that were searched again, with 2.5 times the effort and other random starts, 0 of 263 species and 2 of 32 saddles came out over 4 kJ/mol lower. The largest fall in a barrier was 41 kJ/mol (13%). The reaction enthalpies moved by a mean of 0.1 kJ/mol (0.04%). That leaves out 1 whose repeat hadn't ended.", "products_less_reactants": {"enthalpy_at_298_K_kJ_per_mol": {"ωB97M-V": 209.7, "PBE0-D3(BJ)": 213.6, "r²SCAN-D4": 204.2, "ωB97M(2)": 216.4, "CCSD(T)": 205.9}, "agreement": "The 5 values agree on its sign. They span 12 kJ/mol, or 6% of ωB97M-V's.", "its_parts_kJ_per_mol": {"ωB97M-V electronic energy": 216.3, "spin–orbit shift": 0.6, "PBE0-D3(BJ) zero-point energy": -6.3, "heating to 298 K": -0.9}, "PBE0-D3(BJ)_entropy_at_298_K_J_per_mol_K": 183, "ωB97M-V_Gibbs_energy_at_1_bar_kJ_per_mol": {"298 K": 155, "500 K": 117, "700 K": 79}, "D3(BJ)_dispersion's_part_of_PBE0's_value_kJ_per_mol": 26.1}, "the_broken_bond_in_PBE0-D3(BJ)": {"ligand": "PMe3", "distances_Å": {"Pt–P": 2.292}, "bond_order": 0.53, "relaxed_force_constant_N_per_m": 178, "ligand's_intrinsic_charge_e": 0.37, "ligand's_Bader_charge_e": 0.43, "electronic_energy_to_part_the_unrelaxed_fragments_kJ_per_mol": 261, "their_relaxation_afterwards_kJ_per_mol": {"the rest": -31, "the ligand": -11}}, "ceilings_on_the_rate": {"method": "A rough ceiling, as no path was searched: the equilibrium constant, times the rate at which the two products would rejoin if every collision of hard spheres 5 Å across did so, and at most kT/h. A barrier to rejoining, a change of spin or the need to line up makes the real rate lower, perhaps by powers of ten. It's the forward rate alone, in the high-pressure limit, so a small molecule at a reactor's pressure can be far slower, and a surface far faster. The rates aren't checked against measurements, and an error of 10 kJ/mol changes one 8-fold at 300 °C. The methods share their entropies, whose error can be tenfold too, and isn't in the spread.", "200 °C": {"log10_of_the_rate_per_s": {"ωB97M-V": -3.8, "PBE0-D3(BJ)": -4.2, "r²SCAN-D4": -3.2, "ωB97M(2)": -4.5, "CCSD(T)": -3.3}, "spread_across_methods_in_powers_of_ten": 1.3, "in_ωB97M-V": {"set_by": "the products' parting", "ΔH_kJ_per_mol": 207, "log10_of_the_prefactor_of_exp(−ΔH/RT)_per_s": 19.1}}, "300 °C": {"log10_of_the_rate_per_s": {"ωB97M-V": 0.3, "PBE0-D3(BJ)": -0.1, "r²SCAN-D4": 0.8, "ωB97M(2)": -0.3, "CCSD(T)": 0.6}, "spread_across_methods_in_powers_of_ten": 1.1, "in_ωB97M-V": {"set_by": "the products' parting", "ΔH_kJ_per_mol": 206, "log10_of_the_prefactor_of_exp(−ΔH/RT)_per_s": 19.0}}, "400 °C": {"log10_of_the_rate_per_s": {"ωB97M-V": 3.1, "PBE0-D3(BJ)": 2.8, "r²SCAN-D4": 3.5, "ωB97M(2)": 2.6, "CCSD(T)": 3.4}, "spread_across_methods_in_powers_of_ten": 0.9, "in_ωB97M-V": {"set_by": "the products' parting", "ΔH_kJ_per_mol": 204, "log10_of_the_prefactor_of_exp(−ΔH/RT)_per_s": 18.9}}}, "species": [{"species": "PtCl2(PMe3)2", "name": "dichlorobis(trimethylphosphine)platinum", "formula": "C6H18Cl2P2Pt", "spin": "singlet", "spins_tried": ["singlet", "triplet"], "starts_relaxed": {"by the learned potential": 38, "by DFT, until clearly higher": 5}, "in_PBE0-D3(BJ)": {"bonds_to_the_centre": [{"ligand": "Cl", "count": 2, "distances_Å": {"Pt–Cl": 2.309}, "bond_order": 0.49, "relaxed_force_constant_N_per_m": 201, "ligand's_intrinsic_charge_e": -0.54}, {"ligand": "PMe3", "count": 2, "distances_Å": {"Pt–P": 2.292}, "bond_order": 0.53, "relaxed_force_constant_N_per_m": 178, "ligand's_intrinsic_charge_e": 0.37}], "angles_degrees": {"Cl–Pt–Cl": [180], "Cl–Pt–P": [87, 93], "P–Pt–P": [180]}, "centre's_charge_e": {"intrinsic": 0.33, "Bader": 0.21}, "dipole_moment_D": 0.01, "highest_filled_level_eV": -6.09, "orbital_gap_eV": 5.33, "zero_point_energy_kJ_per_mol": 611.0, "entropy_at_298_K_J_per_mol_K": 583, "strongest_harmonic_infrared_bands_[cm⁻¹,km/mol]": [[758, 37], [862, 38], [967, 498], [1308, 86], [3057, 66]], "atoms_Å": "Pt 0.000 0.000 0.000; Cl -1.747 -0.192 -1.497; Cl 1.745 0.193 1.499; C 2.072 -2.685 -0.507; P 0.388 -2.259 0.009; C 0.229 -2.994 1.659; C -0.672 -3.286 -1.040; H 2.218 -2.374 -1.542; H 2.772 -2.137 0.123; H 2.249 -3.758 -0.421; H -0.799 -2.881 2.003; H 0.495 -4.052 1.643; H 0.885 -2.452 2.340; H -0.392 -4.336 -0.951; H -1.712 -3.150 -0.745; H -0.579 -2.960 -2.075; C -0.238 2.986 -1.667; P -0.386 2.259 -0.014; C -2.066 2.690 0.513; C 0.684 3.286 1.023; H -0.901 2.444 -2.341; H 0.787 2.868 -2.019; H -0.499 4.046 -1.653; H -2.205 2.385 1.551; H -2.772 2.141 -0.109; H -2.241 3.764 0.423; H 0.406 4.338 0.931; H 1.721 3.146 0.722; H 0.597 2.966 2.061"}}, {"species": "PtCl2(PMe3)", "name": "dichloro(trimethylphosphine)platinum", "formula": "C3H9Cl2PPt", "spin": "singlet", "spins_tried": ["singlet", "triplet"], "starts_relaxed": {"by the learned potential": 46, "by DFT, until clearly higher": 3}, "in_PBE0-D3(BJ)": {"bonds_to_the_centre": [{"ligand": "Cl", "count": 1, "distances_Å": {"Pt–Cl": 2.271}, "bond_order": 0.51, "relaxed_force_constant_N_per_m": 219, "ligand's_intrinsic_charge_e": -0.52}, {"ligand": "Cl", "count": 1, "distances_Å": {"Pt–Cl": 2.254}, "bond_order": 0.54, "relaxed_force_constant_N_per_m": 232, "ligand's_intrinsic_charge_e": -0.53}, {"ligand": "PMe3", "count": 1, "distances_Å": {"Pt–P": 2.137}, "bond_order": 0.94, "relaxed_force_constant_N_per_m": 344, "ligand's_intrinsic_charge_e": 0.7}], "angles_degrees": {"Cl–Pt–Cl": [169], "Cl–Pt–P": [91, 100]}, "centre's_charge_e": {"intrinsic": 0.35, "Bader": 0.17}, "dipole_moment_D": 6.44, "highest_filled_level_eV": -6.51, "orbital_gap_eV": 3.98, "zero_point_energy_kJ_per_mol": 309.4, "entropy_at_298_K_J_per_mol_K": 450, "strongest_harmonic_infrared_bands_[cm⁻¹,km/mol]": [[367, 58], [428, 24], [967, 60], [978, 168], [1312, 50]], "atoms_Å": "Pt 0.000 0.000 0.000; Cl -1.323 -0.694 -1.711; Cl 1.382 0.259 1.761; C 0.053 2.514 -2.095; P -0.442 2.047 -0.425; C 0.366 3.227 0.673; C -2.207 2.396 -0.306; H -0.462 1.868 -2.804; H 1.127 2.374 -2.205; H -0.202 3.561 -2.277; H 0.064 3.033 1.700; H 1.445 3.105 0.607; H 0.081 4.240 0.380; H -2.737 1.748 -1.002; H -2.548 2.181 0.706; H -2.393 3.446 -0.542"}}, {"species": "PMe3", "name": "trimethylphosphine", "formula": "C3H9P", "smiles": "CP(C)C", "spin": "singlet"}], "run_times": ["search over shapes, conformers and spins, with the learned potential OrbMol-v2, 3 runs (13 to 29 atoms): 17 to 270 s each on 4 vCPUs (AMD EPYC).", "PBE0-D3(BJ) relaxations and vibrations, in the DFT code (29 atoms): 937 s on 16 vCPUs (AMD EPYC).", "single points in four functionals, with PBE0's charges and bond orders, in the DFT code (29 atoms): 351 s on 16 vCPUs (AMD EPYC).", "PBE0-D3(BJ) relaxations and vibrations, in the DFT code (16 atoms): 629 s on 8 vCPUs (AMD EPYC).", "single points in four functionals, with PBE0's charges and bond orders, in the DFT code (16 atoms): 500 s on 8 vCPUs (AMD EPYC).", "PBE0-D3(BJ) relaxations and vibrations, in the DFT code (13 atoms): 23 s on 4 vCPUs (AMD EPYC).", "single points in four functionals, with PBE0's charges and bond orders, in the DFT code (13 atoms): 56 s on 4 vCPUs (AMD EPYC).", "PBE0 single points without and with spin–orbit coupling, in the DFT code (29 atoms): 46 s on 16 vCPUs (AMD EPYC).", "CCSD(T) in a triple-zeta basis, and MP2 in a quadruple-zeta one, in the DFT code (29 atoms): 82 s on one H200.", "PBE0 single points without and with spin–orbit coupling, in the DFT code (16 atoms): 29 s on 8 vCPUs (AMD EPYC).", "CCSD(T) in a triple-zeta basis, and MP2 in a quadruple-zeta one, in the DFT code (16 atoms): 340 s on 32 vCPUs (AMD EPYC).", "PBE0 single points without and with spin–orbit coupling, in the DFT code (13 atoms): 5 s on 4 vCPUs (AMD EPYC).", "CCSD(T) in a triple-zeta basis, and MP2 in a quadruple-zeta one, in the DFT code (13 atoms): 18 s on 16 vCPUs (AMD EPYC).", "PBE0-D3(BJ) single points of the two unrelaxed fragments, in the DFT code (16 atoms): 58 s on 8 vCPUs (AMD EPYC)."]}